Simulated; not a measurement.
{"material": "amorphous SiO₂/largely crystalline HfO₂ with an oxide layer of 75% Lu and 25% La", "family": "dipole layers between amorphous silica and largely crystalline hafnia", "design": {"dopant": "La", "codopant": "Lu", "share": 75}, "added_cations_1e14_per_cm2": {"La": 1.81, "Lu": 5.44}, "method": "Learned potentials made this structure. NEP89 quenched the two films, and PET-MAD relaxed them, and then, with every mass set to 25 u, melted the middle of the stack at 5000 K, held it at 3200 K for 4.5 ps, cooled it to 1400 K in 9 ps and then to 100 K, and relaxed it. r²SCAN at 500 eV (PAW, Γ point, dipole correction) then relaxed it for up to 12 steps, towards 0.12 eV/Å. Atoms tagged 0 stayed where the potentials put them, and those tagged 2 moved as one body. The undoped stacks' and crystalline oxides' values were calculated beforehand in the DFT code, with the same PAW files. A threshold shift is the vacuum step of a blank, which is the same stack with a layer of HfO₂, less this stack's.", "check_against_measurements": "This method missed its check: for six elements, differences between mean shifts were 0.32 V off, where 0.25 was allowed and predicting no change gives 0.44. That supports a large change's direction, and not its size. The other quantities are unchecked. No measured shift was compared for Lu.", "limits": "There is no silicon channel, gate metal or fixed charge, and the layer was put at the interface by hand. The potentials have no explicit long-range electrostatics. PET-MAD's energies favour large dipoles more than r²SCAN's do, so it probably exaggerates differences between layers. The slab's free faces can set its gap. The melt's height is fixed by an assumed volume for each oxide, which the added thickness mostly repeats.", "note": "This is one small glass. Its step scatters from glass to glass by 0.6 to 1.2 V, depending on the layer, so only the mean of many is a prediction. A state's shares are as the DFT code divides it among the atoms, and another division would give other shares.", "zero_of_the_shifts": "The blank only adds HfO₂ to HfO₂, which should shift nothing, yet its vacuum step lies 0.26 ± 0.05 V from that of the stack with no layer, for an unknown cause. So the zero of these shifts is unsure by about that much, and those from the blank were mostly more negative than the measured ones.", "threshold_shift_of_all_cells_V": {"mean": -0.294, "standard_error": 0.073, "cells": 128, "mean_from_the_stack_with_no_layer": -0.029}, "r2SCAN": {"vacuum_step_hafnia_less_silica_eV": -0.456, "slab_gap_eV": 4.132, "highest_filled_state_shares": {"O": 0.79, "Si": 0.0, "Hf": 0.03, "La": 0.01, "Lu": 0.17}, "lowest_empty_state_shares": {"O": 0.42, "Si": 0.01, "Hf": 0.54, "La": 0.0, "Lu": 0.03}, "threshold_shift_V": -0.318, "largest_force_left_eV_per_angstrom": 0.073, "dopants": {"La": {"effective_coordination_number": 5.54, "oxygen_bond_angstrom": 2.428, "share_of_its_oxygens_on_Si": 0.36, "share_of_its_oxygens_on_Hf": 0.57}, "Lu": {"effective_coordination_number": 4.96, "oxygen_bond_angstrom": 2.174, "share_of_its_oxygens_on_Si": 0.33, "share_of_its_oxygens_on_Hf": 0.7}}, "Si_O_Si_bridges": 44, "oxygens_on_one_Si": 8, "O_O_bonds": 0}, "structure_from_the_learned_potentials": {"cell_angstrom": [10.5, 10.5, 29.0], "elements": "O O O O O O Si O O O O Si O Si O O O O O O Si Si O O O Si O O Si Si O O Si O O O Si Si O O O Si O Si O Si O O O O O Si Si Si O O Si Si O Si O Si O Si O O O Si O O O Si O O O Hf O O O Hf Hf Hf O O O Hf Hf O O O O O O O O O O O Hf O O Hf O Hf O Hf O O Hf Hf O O Hf O O Hf Hf Hf O O O O O Hf Hf Hf O O O O O O Hf O O O Hf Hf O O Hf Hf O O La O Lu La O O O O O O Lu Lu O Lu Lu Lu O O O O", "tags": "10001101011011010100010001101011110100110100101110011000110110110010001012112222121121221212222111111221211221212112211222212111121221121112221211111111111111111111", "positions_angstrom": [[10.455, 5.309, 12.331], [0.661, 9.747, 8.072], [6.392, 0.08, 5.807], [7.056, 6.276, 7.697], [8.796, 1.127, 11.795], [6.607, 4.374, 9.563], [3.548, 4.322, 8.319], [7.628, 0.516, 16.735], [1.014, 5.761, 5.449], [2.116, 8.93, 10.318], [5.516, 6.902, 17.852], [2.032, 4.522, 5.748], [3.458, 6.948, 11.519], [6.301, 9.203, 9.821], [0.21, 8.219, 5.954], [8.929, 2.11, 9.411], [8.786, 9.761, 6.797], [3.554, 5.421, 9.472], [6.623, 9.384, 8.222], [3.448, 2.837, 8.966], [7.683, 5.137, 8.628], [3.502, 8.557, 11.138], [4.848, 4.446, 7.35], [6.923, 8.059, 5.872], [3.56, 4.6, 5.096], [10.316, 6.081, 9.407], [4.863, 4.596, 11.585], [0.083, 6.417, 7.861], [1.594, 10.111, 9.363], [8.781, 2.547, 7.821], [7.168, 7.975, 10.481], [2.339, 4.472, 11.671], [9.714, 7.29, 16.682], [3.609, 9.433, 12.456], [0.452, 0.403, 5.694], [0.106, 2.81, 11.602], [10.4, 6.648, 6.25], [6.131, 1.59, 6.375], [0.542, 4.663, 9.789], [8.906, 7.467, 12.429], [1.228, 3.154, 5.299], [0.767, 4.312, 11.358], [7.602, 1.926, 6.934], [0.953, 1.858, 6.26], [0.24, 7.14, 10.562], [5.069, 4.354, 5.743], [8.734, 5.849, 9.618], [4.758, 8.825, 10.113], [6.763, 2.746, 11.597], [2.431, 1.623, 6.87], [10.278, 2.245, 7.314], [9.887, 1.634, 10.639], [7.082, 1.128, 11.739], [3.51, 1.493, 8.062], [5.62, 2.829, 5.423], [5.017, 1.381, 7.528], [7.366, 7.154, 11.902], [6.391, 4.282, 11.178], [8.871, 6.285, 5.764], [3.553, 5.403, 11.093], [0.596, 0.649, 10.207], [7.275, 6.494, 6.105], [7.245, 5.492, 11.859], [10.444, 6.962, 12.192], [2.263, 4.556, 7.36], [8.531, 4.134, 7.69], [6.678, 0.172, 10.488], [10.399, 9.663, 6.627], [6.222, 5.468, 5.35], [3.064, 0.186, 8.871], [8.388, 6.995, 15.761], [7.186, 9.444, 6.686], [0.519, 6.363, 16.301], [4.074, 10.208, 23.891], [2.305, 5.385, 18.889], [0.327, 4.056, 16.491], [9.311, 2.561, 21.89], [7.57, 7.768, 23.846], [7.576, 10.21, 23.894], [5.822, 3.809, 23.474], [6.089, 3.019, 19.849], [7.573, 1.15, 22.369], [4.435, 1.7, 15.485], [9.138, 4.931, 17.446], [4.072, 2.515, 23.841], [9.915, 0.5, 16.678], [4.077, 6.395, 22.368], [9.324, 0.031, 22.08], [2.296, 3.74, 16.19], [4.071, 4.958, 23.899], [2.948, 8.779, 18.488], [2.317, 2.555, 21.889], [0.577, 4.954, 23.904], [9.318, 7.809, 21.888], [5.826, 0.032, 22.077], [7.54, 1.396, 20.25], [9.779, 4.175, 14.892], [7.486, 9.065, 19.951], [2.254, 0.16, 19.339], [7.948, 3.805, 19.624], [0.193, 3.913, 19.684], [5.826, 9.06, 23.466], [5.819, 2.558, 21.886], [2.359, 3.511, 19.815], [7.572, 4.959, 23.903], [9.491, 2.214, 19.579], [7.584, 6.416, 20.209], [0.567, 2.512, 23.844], [9.32, 3.809, 23.478], [9.243, 5.459, 19.395], [5.825, 5.279, 22.084], [5.957, 1.849, 18.242], [7.573, 6.398, 22.374], [4.138, 6.888, 20.297], [9.304, 0.362, 14.722], [2.327, 9.057, 23.467], [0.577, 6.392, 22.371], [7.096, 0.105, 18.688], [2.579, 2.267, 18.295], [2.333, 7.804, 21.882], [7.566, 2.516, 23.847], [4.08, 7.765, 23.839], [9.325, 5.282, 22.092], [2.25, 7.366, 19.73], [4.073, 1.146, 22.366], [2.468, 1.608, 16.312], [0.338, 6.599, 20.275], [5.508, 9.43, 18.551], [1.108, 9.162, 20.05], [0.582, 7.763, 23.838], [4.361, 3.948, 19.702], [2.325, 5.277, 22.081], [9.324, 9.061, 23.472], [9.365, 7.341, 18.278], [10.211, 8.823, 16.256], [0.575, 10.204, 23.897], [6.283, 2.098, 16.175], [5.974, 7.686, 19.64], [3.825, 1.052, 20.284], [2.322, 0.029, 22.078], [0.572, 1.144, 22.371], [2.323, 3.808, 23.474], [7.587, 2.812, 14.828], [5.826, 7.807, 21.882], [7.783, 9.048, 14.499], [1.333, 0.308, 17.465], [7.871, 4.882, 15.73], [3.995, 5.184, 17.173], [2.866, 10.012, 15.451], [9.256, 0.144, 18.706], [0.737, 1.361, 20.239], [6.109, 4.046, 16.631], [0.882, 7.671, 13.256], [3.311, 7.043, 15.946], [4.447, 8.591, 16.857], [4.53, 10.397, 14.031], [5.712, 9.37, 15.355], [9.575, 8.72, 19.93], [1.654, 8.092, 15.172], [9.442, 2.253, 13.919], [9.84, 2.43, 17.564], [6.472, 7.787, 13.044], [6.508, 0.546, 13.112], [0.655, 1.921, 15.453]]}, "structure_after_r2SCAN": {"cell_angstrom": [10.5, 10.5, 29.0], "elements": "O O O O O O Si O O O O Si O Si O O O O O O Si Si O O O Si O O Si Si O O Si O O O Si Si O O O Si O Si O Si O O O O O Si Si Si O O Si Si O Si O Si O Si O O O Si O O O Si O O O Hf O O O Hf Hf Hf O O O Hf Hf O O O O O O O O O O O Hf O O Hf O Hf O Hf O O Hf Hf O O Hf O O Hf Hf Hf O O O O O Hf Hf Hf O O O O O O Hf O O O Hf Hf O O Hf Hf O O La O Lu La O O O O O O Lu Lu O Lu Lu Lu O O O O", "tags": "10001101011011010100010001101011110100110100101110011000110110110010001012112222121121221212222111111221211221212112211222212111121221121112221211111111111111111111", "positions_angstrom": [[10.426, 5.289, 12.248], [0.661, 9.747, 8.072], [6.392, 0.08, 5.807], [7.056, 6.276, 7.697], [8.832, 1.069, 11.72], [6.589, 4.379, 9.542], [3.548, 4.322, 8.319], [7.843, 0.353, 16.493], [1.014, 5.761, 5.449], [2.133, 8.835, 10.216], [5.724, 6.761, 17.607], [2.032, 4.522, 5.748], [3.487, 6.913, 11.516], [6.303, 9.179, 9.809], [0.21, 8.219, 5.954], [8.938, 2.09, 9.391], [8.786, 9.761, 6.797], [3.564, 5.415, 9.473], [6.623, 9.384, 8.222], [3.448, 2.837, 8.966], [7.683, 5.137, 8.628], [3.51, 8.502, 11.065], [4.848, 4.446, 7.35], [6.923, 8.059, 5.872], [3.56, 4.6, 5.096], [10.318, 6.05, 9.391], [4.86, 4.529, 11.576], [0.083, 6.417, 7.861], [1.614, 10.074, 9.348], [8.781, 2.547, 7.821], [7.199, 7.952, 10.411], [2.337, 4.446, 11.658], [9.865, 7.161, 16.488], [3.579, 9.439, 12.332], [0.452, 0.403, 5.694], [0.133, 2.782, 11.536], [10.4, 6.648, 6.25], [6.131, 1.59, 6.375], [0.563, 4.635, 9.741], [8.906, 7.452, 12.366], [1.228, 3.154, 5.299], [0.774, 4.295, 11.313], [7.602, 1.926, 6.934], [0.953, 1.858, 6.26], [0.246, 7.132, 10.509], [5.069, 4.354, 5.743], [8.742, 5.816, 9.624], [4.766, 8.754, 10.042], [6.811, 2.732, 11.536], [2.431, 1.623, 6.87], [10.278, 2.245, 7.314], [9.916, 1.596, 10.591], [7.129, 1.118, 11.698], [3.51, 1.493, 8.062], [5.62, 2.829, 5.423], [5.017, 1.381, 7.528], [7.357, 7.16, 11.852], [6.397, 4.265, 11.158], [8.871, 6.285, 5.764], [3.565, 5.368, 11.094], [0.628, 0.607, 10.204], [7.275, 6.494, 6.105], [7.22, 5.497, 11.838], [10.439, 6.941, 12.127], [2.263, 4.556, 7.36], [8.531, 4.134, 7.69], [6.655, 0.153, 10.474], [10.399, 9.663, 6.627], [6.222, 5.468, 5.35], [3.064, 0.186, 8.871], [8.553, 6.874, 15.547], [7.186, 9.444, 6.686], [0.686, 6.257, 16.133], [4.272, 10.055, 23.637], [2.494, 5.247, 18.631], [0.511, 3.963, 16.331], [9.508, 2.409, 21.635], [7.768, 7.615, 23.591], [7.774, 10.058, 23.639], [6.019, 3.656, 23.219], [6.271, 2.862, 19.595], [7.771, 0.998, 22.114], [4.58, 1.626, 15.245], [9.286, 4.814, 17.242], [4.27, 2.362, 23.586], [10.112, 0.38, 16.479], [4.274, 6.243, 22.113], [9.521, -0.121, 21.825], [2.466, 3.638, 15.973], [4.268, 4.806, 23.645], [3.107, 8.649, 18.242], [2.514, 2.402, 21.634], [0.774, 4.802, 23.649], [9.516, 7.656, 21.634], [6.023, -0.12, 21.822], [7.708, 1.243, 20.002], [9.97, 4.078, 14.731], [7.677, 8.927, 19.717], [2.445, 0.024, 19.119], [8.128, 3.659, 19.404], [0.377, 3.78, 19.407], [6.024, 8.908, 23.211], [6.017, 2.406, 21.631], [2.545, 3.396, 19.58], [7.769, 4.807, 23.649], [9.67, 2.074, 19.349], [7.761, 6.271, 19.978], [0.764, 2.36, 23.59], [9.518, 3.657, 23.224], [9.419, 5.324, 19.191], [6.023, 5.127, 21.829], [6.155, 1.695, 17.973], [7.771, 6.246, 22.119], [4.324, 6.752, 20.042], [9.522, 0.228, 14.507], [2.525, 8.904, 23.212], [0.775, 6.24, 22.117], [7.276, -0.045, 18.445], [2.768, 2.15, 18.07], [2.53, 7.652, 21.627], [7.764, 2.364, 23.592], [4.278, 7.613, 23.585], [9.522, 5.13, 21.837], [2.439, 7.23, 19.483], [4.271, 0.994, 22.112], [2.638, 1.507, 16.102], [0.542, 6.448, 20.028], [5.675, 9.289, 18.361], [1.302, 9.029, 19.837], [0.78, 7.611, 23.584], [4.553, 3.801, 19.47], [2.523, 5.124, 21.827], [9.522, 8.909, 23.217], [9.514, 7.212, 18.076], [10.344, 8.702, 16.079], [0.772, 10.051, 23.642], [6.451, 1.933, 15.92], [6.17, 7.545, 19.409], [4.04, 0.897, 20.032], [2.519, -0.124, 21.823], [0.77, 0.992, 22.116], [2.52, 3.656, 23.219], [7.797, 2.683, 14.641], [6.024, 7.655, 21.627], [7.942, 9.003, 14.433], [1.504, 0.199, 17.27], [8.034, 4.752, 15.538], [4.185, 5.047, 16.913], [3.022, 9.906, 15.298], [9.444, 0.024, 18.494], [0.928, 1.232, 19.997], [6.259, 3.879, 16.385], [0.912, 7.645, 13.146], [3.486, 6.932, 15.712], [4.629, 8.451, 16.674], [4.643, 10.304, 13.889], [5.87, 9.397, 15.271], [9.763, 8.604, 19.703], [1.813, 8.011, 15.027], [9.661, 2.153, 13.782], [9.992, 2.311, 17.336], [6.46, 7.85, 12.951], [6.596, 0.541, 13.081], [0.836, 1.807, 15.256]]}, "run_times": ["melt and quench of 2 cells with the learned potential PET-MAD, 64 runs (164 atoms): 2,063 to 4,478 s each on 4 vCPUs (AMD EPYC, Intel Xeon).", "r²SCAN relaxation, 128 runs (164 atoms): 134 to 1,118 s each on 16 vCPUs (AMD EPYC, Intel Xeon).", "HSE06 single point, 4 runs (164 atoms): 460 to 933 s each on 16 vCPUs (AMD EPYC, Intel Xeon)."]}